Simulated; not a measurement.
{"formula": "SnS2", "space_group": "R-3m", "property": "point defect", "of": {"defect": "Al on Sn's site", "site": ["Sn", "6c", 0, 0, 0.4445]}, "method": {"name": "r²SCAN+rVV10 supercell at one k-point, searched from several starting structures in PBEsol, corrected for its size, and set against HSE06's band edges", "program": "VASP 6.6.1, with our DFT code for the band edges and the permittivity, and pydefect 0.10.1 for the correction", "known_error": "Twenty-four acceptors' levels were 0.26 eV from measured ones on average, and mostly too deep, and localised holes were up to 0.8 eV too deep; formation energies were 0.5 eV off for Schottky and Frenkel pairs, nearly all in halides, and a like calculation of neutral oxygen vacancies was 0.8 eV off."}, "notes": ["Charges from +1 to −1 were calculated, in a supercell of 63 atoms whose images lie 9.7 Å apart. There, at one mean-value k-point, away from Γ, VASP relaxed eleven defect structures with PBEsol, and then, with r²SCAN+rVV10, the best at each charge that the defect held. A relaxation stops, often at its first step in the second functional, once it is predicted to gain under 4 meV more in the first or 8 meV in the second, and that gain is counted. One that runs out of steps may have up to 50 meV left. The size correction (after Kumagai and Oba) uses a static permittivity of 5.6 to 16.9 by axis. Of two sites it is on the one that is lowest at a charge of −1, by 0.03 eV in PBEsol. Its other charges were started only there, and on another site its levels may differ.", "The remaining notes are on the crystal's structure and ground state.", "The gap in r²SCAN+rVV10 is typically 20 to 30% too narrow, by our tests."], "caution": "Some of these results are doubtful; see the notes after them.", "values": {"host_band_gap_eV": 2.27, "stable_charges": [1, 0, -1], "transition_levels": [{"charges": "+1/0", "above_valence_band_eV": null, "below_conduction_band_eV": null}, {"charges": "0/-1", "above_valence_band_eV": 0.69, "below_conduction_band_eV": 1.58, "kind": "hole localised at the defect"}], "formation_energy_with_fermi_level_at_valence_band_top_eV": {"+1": 0.92, "0": 1.27, "-1": 1.96}, "formation_energy_with_fermi_level_in_mid_gap_eV": 0.83, "growth_for_these_energies": {"favours_the_defect": "most", "chemical_potentials_from_elements_at_0_K_eV": {"Al": -3.15, "Sn": -1.56}, "in_equilibrium_with": ["elemental S", "solid Al₂S₃ from the Materials Project"]}, "unpaired_electrons": {"+1": 0, "0": 1, "-1": 0}, "capture_of_a_carrier": {"charge_before": 0, "captures": "electron", "zero_phonon_line_eV": 1.58, "relaxation_energy_eV": 0.58, "mean_phonon_energy_meV": 30, "huang_rhys_factor": 19.3, "classical_barrier_to_nonradiative_capture_eV": 0.43, "emission_peak_if_radiative_eV": 1.0, "emission_width_at_300_K_eV": 0.43}}, "structure": {"cell": {"a": 3.661, "c": 53.699}, "sites": [["Sn", "3a", 0, 0, 0], ["Sn", "6c", 0, 0, 0.4445], ["S", "6c", 0, 0, 0.1385], ["S", "6c", 0, 0, 0.2494], ["S", "6c", 0, 0, 0.3606]], "relaxed_in": "r²SCAN+rVV10", "starting_structure": "a calculated one from the Materials Cloud three-dimensional crystals database, as copied in the data set Massive Atomic Diversity"}, "ground_state": {"method": "r²SCAN+rVV10", "program": "our DFT code", "energy_above_hull_meV_per_atom": 0, "magnetic_order": "none"}, "notes_on_the_results": {"notes": ["Aligned by the mean electrostatic potential, HSE06's valence-band top lies 0.39 eV below r²SCAN+rVV10's, and its conduction-band bottom 0.19 eV above r²SCAN+rVV10's, whose gap is 1.69 eV with the supercell's settings. These values leave out spin–orbit coupling, which hardly changes the ground state's gap. Unless it is said below, a deep level stays put while those edges move, so its depth changes by that edge's shift.", "The level (+1/0) isn't settled, since if the localised hole comes out too deep, it comes out too near the valence band. The crossing (+1/−1) doesn't depend on that, and lies 0.52 eV above the valence-band top. At the level (0/−1) the hole is localised on a pair of S that were 3.48 Å apart. Its energy is taken from the orbital that it empties, in the distorted cell with that orbital filled, since r²SCAN would spread it out, and moves with the valence-band top from r²SCAN to HSE06.", "At a charge of −1, it has 6 S at 2.46 Å, where Sn had 6 S at 2.57 Å. At a charge of +1, it has 6 S at 2.29 to 2.55 Å, where Sn had 6 S at 2.57 Å, and lies 0.4 Å off the site, and 2 S atoms have moved 0.7 to 0.8 Å towards the defect's site, and two S have formed a bond of 2.19 Å. At a charge of 0 the defect has the localised hole. It is shared by two S, which close from 3.48 to 3.17 Å and hold 40% of its orbital each.", "At a charge of 0 the defect can capture an electron from the conduction-band bottom, which frees 1.58 eV. The atoms then move, by 3.0 amu^½ Å in mass-weighted distance, and give 0.58 eV to phonons, so the emission peaks at 1.00 eV. Of that relaxation, 0.15 eV is the correction for the cell's size, mostly for the ions' polarisation beyond it. The motion and its forces are only those within the cell. By the forces that set off that motion, the phonons' mean energy is 30 meV, and so the Huang–Rhys factor is 19. That makes the band 0.31 eV wide at half its height in the cold, and 0.43 eV at 300 K. The two states' parabolas cross 0.43 eV up, which is the classical barrier to capture without light. Any error in HSE06's gap passes into these energies. Stiff modes rule the phonons' mean energy, so the Huang–Rhys factor is a lower bound. In our tests in GaN, this method's emission peaks were 0.15 to 0.9 eV too low.", "These numbers aren't settled, and are only for information. Counted from the valence-band top, the runs put the level (+1/0) at 0.35 eV.", "With the Fermi level less than 0.31 eV below the conduction-band bottom its energy is below zero, so it would form until it had pushed the Fermi level back.", "The charge 0 is stable by only 0.17 eV, which is within this method's error, so it may not be stable at all. This Al has no valence electron left to give once the defect's charge is −1, so at +1 the further holes are on the host's atoms. Only the nearest neighbours are listed, so longer bonds may be left out."]}, "run_times": {"this_property": ["Our DFT code, r²SCAN single point, 2 runs (9 atoms): 4 s (49 k-points) and 8 s (200 k-points) on 4 vCPUs (AMD EPYC).", "Our DFT code, r²SCAN single point with band energies, 3 runs (9 atoms): from 6 s (49 k-points, bands at 28 k-points) to 8 s (49 k-points, bands at 39 k-points) on 4 vCPUs (AMD EPYC), summing to 21 s.", "Our DFT code, HSE06 single point with band energies (9 atoms, 49 k-points, bands at 2 k-points): 26 s on 16 vCPUs (AMD EPYC).", "Our DFT code, r²SCAN DFPT Γ-point phonons, permittivity and Born charges with their ground state (9 atoms, 100 k-points, further k-points of its own for the field's response): 23 s on 16 vCPUs (AMD EPYC).", "pydefect, finite-size charge corrections, 16 runs: 2 to 5 s each on 4 vCPUs, summing to 52 s.", "Its runs, timed or not, include those on the perfect crystal, and any on an element, but not those behind its hull of competing phases."]}}